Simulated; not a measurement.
{"formula": "La6InSe5", "space_group": "C2/m", "property": "Bader charges", "method": {"name": "r²SCAN+rVV10, with Bader's analysis of the density", "program": "our DFT code", "known_error": "In our tests on over 100 crystals, our DFT code's and VASP's mean charges of an element differed by 0.01 e in the median, and by about 0.3 e at most, in perchlorates, where our DFT code's match a calculation with all the electrons."}, "notes": ["A Bader charge is not an oxidation state: in a salt it's usually smaller, and in an alloy it also counts how the atoms share the space.", "Our own script averages the atoms' charges, and gives any maximum of the density on a bond between two like atoms of a non-metal or metalloid to those atoms.", "Electrons between the atoms, as in an electride, count as an atom's unless the density has a maximum there."], "structure": {"cell": {"a": 7.56, "b": 13.099, "c": 7.553, "beta": 109.5}, "sites": [["La", "4i", 0.2548, 0, 0.748], ["La", "8j", 0.2463, 0.3308, 0.7467], ["In", "2a", 0, 0, 0], ["Se", "2d", 0, 0.5, 0.5], ["Se", "4g", 0, 0.3331, 0], ["Se", "4h", 0, 0.1643, 0.5]], "relaxed_in": "r²SCAN+rVV10", "starting_structure": "a calculated one from the Alexandria database"}, "values": {"mean_charges_e": {"La": 1.53, "In": -1.77, "Se": -1.49}, "mean_basin_volumes_Å3": {"La": 24.0, "In": 40.7, "Se": 33.5}}, "ground_state": {"method": "r²SCAN+rVV10", "program": "our DFT code", "energy_above_hull_meV_per_atom": 29, "magnetic_order": "none"}, "run_times": {"this_property": ["Our DFT code, r²SCAN+rVV10 single point with Bader charges (12 atoms, 294 k-points): 31 s on 16 vCPUs (Intel Xeon)."]}}